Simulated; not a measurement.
{"formula": "CaO2", "space_group": "C2/c", "property": "point defect", "of": {"defect": "C on O's site"}, "method": {"name": "HSE06 supercell at one k-point, with the atoms held where r²SCAN left them after a search in PBEsol, and corrected for its size", "program": "VASP 6.6.1, with our DFT code for the band gap and the permittivities, and pydefect 0.10.1 for the correction"}, "notes": ["Charges from +2 to −2 were calculated, in a supercell of 72 atoms whose images lie 10.6 Å apart. There, at one mean-value k-point, away from Γ, VASP relaxed 15 defect structures with PBEsol, and then, with r²SCAN, the best at each charge that the defect held. A relaxation stops, often at its first step in the second functional, once it is predicted to gain under 4 meV more in the first or 8 meV in the second, and that gain is counted. One that runs out of steps may have up to 50 meV left. The size correction (after Kumagai and Oba) uses a static permittivity of 7.7 to 9.2 by axis.", "Only the nearest neighbours are listed, so longer bonds may be left out.", "The remaining notes are on the crystal's structure and ground state.", "The gap in r²SCAN is typically 20 to 30% too narrow, by our tests."], "caution": "Some of these results are doubtful; see the notes after them.", "values": {"host_band_gap_eV": 5.17, "stable_charges": null, "transition_levels": [{"charges": "+2/0", "above_valence_band_eV": 1.19, "below_conduction_band_eV": 3.98}, {"charges": "0/-1", "above_valence_band_eV": null, "below_conduction_band_eV": null}, {"charges": "-1/-2", "above_valence_band_eV": null, "below_conduction_band_eV": null}]}, "structure": {"cell": {"a": 6.768, "b": 3.636, "c": 6.995, "beta": 118.15}, "sites": [["Ca", "4e", 0, 0.1422, 0.25], ["O", "8f", 0.2434, 0.1434, 0.0879]], "relaxed_in": "r²SCAN", "starting_structure": "a calculated one from the Open Quantum Materials Database"}, "ground_state": {"method": "r²SCAN", "program": "our DFT code", "energy_above_hull_meV_per_atom": 0, "magnetic_order": "none"}, "notes_on_the_results": {"notes": ["VASP then ran HSE06 on five of the defect's structures and on the perfect cell, with the atoms held. Those are the states that were stable in r²SCAN or might become so, and the hybrid hasn't tested any other charge. The valence-band top is the perfect cell's highest level, moved by r²SCAN's step from its k-point to the true top, and the gap of 5.2 eV is HSE06's by our DFT code.", "The study in r²SCAN has these doubts. At a charge of −1, but for the move of the conduction-band bottom to HSE06's, electrons are bound hardly more deeply than in the perfect crystal, if at all, and may lie on the host. So that charge isn't counted. Whether a charge more negative than 0 is stable isn't known, since that turns on an energy that this method can't give. The hybrid ran only on its structures, so a level beside a charge of −1 isn't settled here either.", "As the Fermi level rises through the gap, the defect's charge seems to go from +2 to 0, then −1, then −2. (+2/0) lies 1.19 eV above the valence-band top and 3.98 eV below the conduction-band bottom. It takes more than one electron at once (negative U), and there the charge +1 lies 0.43 eV higher. (0/−1) isn't settled, and came out 2.56 eV above the valence-band top and 2.61 eV below the conduction-band bottom. (−1/−2) isn't settled, and came out 2.70 eV above the valence-band top and 2.47 eV below the conduction-band bottom.", "Counting from the valence-band top, the study from r²SCAN's energies, in the same gap, has (+2/0) at 1.01 eV; (0/−1) at 2.27 eV; (−1/−2) at 2.71 eV. Not all of that study's levels are settled.", "At a charge of −2, it has 2 O at 1.31 Å, where O had 1 O at 1.49 Å, and lies 0.3 Å off the site, and one O atom has moved 1.5 Å towards the defect's site. At a charge of −1, with one unpaired electron and 92% of the atoms' spin on two O, it has 2 O at 1.29 to 1.33 Å, where O had 1 O at 1.49 Å, and one O atom has moved 1.5 Å towards the defect's site. At a charge of 0, it has 2 O at 1.29 to 1.32 Å, where O had 1 O at 1.49 Å, and lies 0.3 Å off the site, and one O atom has moved 1.5 Å towards the defect's site. At a charge of +2, it has 3 O at 1.24 to 1.39 Å, where O had 1 O at 1.49 Å, and lies 0.7 Å off the site, and one O atom has moved 1.9 Å towards the defect's site.", "At a charge of +1, HSE06 leaves a force of 1.4 eV/Å, net of any in the perfect cell, on an atom of a localised state that misses being stable by 0.43 eV, so that state might gain up to some tenths of an eV by relaxing.", "HSE06 often makes so wide a gap too narrow, by a few tenths of an eV or, in the widest, by over 2 eV, so levels may lie further from one edge or both than is given, and one just inside the true gap may be missed.", "Another form of this crystal is 4 meV per atom lower, so this one may be unstable to a distortion that this supercell can't hold."], "on_the_method": {"known_error": "Only two deep acceptors' levels were checked, which were 0.06 and 0.13 eV deeper than measured."}}, "run_times": {"this_property": ["Our DFT code, r²SCAN single point (6 atoms, 128 k-points): 6 s on 4 vCPUs (AMD EPYC).", "Our DFT code, HSE06 single point with band energies (6 atoms, 64 k-points, bands at 2 k-points): 16 s on 16 vCPUs (AMD EPYC).", "Our DFT code, r²SCAN single point with band energies (6 atoms, 256 k-points, bands at 4 k-points): 6 s on 4 vCPUs (AMD EPYC).", "Our DFT code, r²SCAN DFPT Γ-point phonons, permittivity and Born charges with their ground state (6 atoms, 128 k-points, further k-points of its own for the field's response): 12 s on 16 vCPUs (AMD EPYC).", "pydefect, finite-size charge corrections, 20 runs: 2 to 3 s each on 4 vCPUs, summing to 43 s.", "Its runs, timed or not, include those on the perfect crystal, and the semilocal search for the defect's structures."]}}